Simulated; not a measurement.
{"material": "amorphous SiO₂/largely crystalline HfO₂ with an oxide layer of 50% Ga and 50% V", "family": "dipole layers between amorphous silica and largely crystalline hafnia", "design": {"dopant": "V", "codopant": "Ga", "share": 50}, "added_cations_1e14_per_cm2": {"Ga": 3.63, "V": 3.63}, "method": "Learned potentials made this structure. NEP89 quenched the two films, and PET-MAD relaxed them, and then, with every mass set to 25 u, melted the middle of the stack at 5000 K, held it at 3200 K for 4.5 ps, cooled it to 1400 K in 9 ps and then to 100 K, and relaxed it. r²SCAN at 500 eV (PAW, Γ point, dipole correction) then relaxed it for up to 12 steps, towards 0.12 eV/Å. Atoms tagged 0 stayed where the potentials put them, and those tagged 2 moved as one body. The undoped stacks' and crystalline oxides' values were calculated beforehand in the DFT code, with the same PAW files. A threshold shift is the vacuum step of a blank, which is the same stack with a layer of HfO₂, less this stack's.", "check_against_measurements": "This method missed its check: for six elements, differences between mean shifts were 0.32 V off, where 0.25 was allowed and predicting no change gives 0.44. That supports a large change's direction, and not its size. The other quantities are unchecked. No measured shift was compared for Ga. No measured shift was compared for V.", "limits": "There is no silicon channel, gate metal or fixed charge, and the layer was put at the interface by hand. The potentials have no explicit long-range electrostatics. PET-MAD's energies favour large dipoles more than r²SCAN's do, so it probably exaggerates differences between layers. The slab's free faces can set its gap. The melt's height is fixed by an assumed volume for each oxide, which the added thickness mostly repeats.", "note": "This is one small glass. Its step scatters from glass to glass by 0.6 to 1.2 V, depending on the layer, so only the mean of many is a prediction. A state's shares are as the DFT code divides it among the atoms, and another division would give other shares.", "zero_of_the_shifts": "The blank only adds HfO₂ to HfO₂, which should shift nothing, yet its vacuum step lies 0.26 ± 0.05 V from that of the stack with no layer, for an unknown cause. So the zero of these shifts is unsure by about that much, and those from the blank were mostly more negative than the measured ones. This layer's mean shift is negative from the blank and positive from the stack with no layer, so the calculation doesn't show which way it moves a threshold.", "threshold_shift_of_all_cells_V": {"mean": -0.063, "standard_error": 0.073, "cells": 124, "mean_from_the_stack_with_no_layer": 0.216}, "r2SCAN": {"vacuum_step_hafnia_less_silica_eV": 0.337, "slab_gap_eV": 1.71, "highest_filled_state_shares": {"Si": 0.0, "O": 0.95, "Hf": 0.04, "V": 0.0, "Ga": 0.01}, "lowest_empty_state_shares": {"Si": 0.0, "O": 0.28, "Hf": 0.03, "V": 0.69, "Ga": 0.01}, "threshold_shift_V": -0.733, "largest_force_left_eV_per_angstrom": 0.096, "dopants": {"Ga": {"effective_coordination_number": 4.27, "oxygen_bond_angstrom": 1.88, "share_of_its_oxygens_on_Si": 0.12, "share_of_its_oxygens_on_Hf": 0.71}, "V": {"effective_coordination_number": 3.71, "oxygen_bond_angstrom": 1.714, "share_of_its_oxygens_on_Si": 0.19, "share_of_its_oxygens_on_Hf": 0.56}}, "Si_O_Si_bridges": 45, "oxygens_on_one_Si": 7, "O_O_bonds": 0}, "structure_from_the_learned_potentials": {"cell_angstrom": [10.5, 10.5, 30.0], "elements": "Si O O Si Si Si Si O O Si Si O Si O O O O O O Si O O Si O O O O Si O Si O Si O O O O O O Si O O O Si O Si O Si Si O Si O Si Si O O Si O O O O O O O Si O Si O O O O O O O O O O Hf O O O O O O Hf Hf O Hf Hf Hf Hf O Hf O O Hf Hf Hf O O O O O O Hf Hf O O O O O O O Hf O O Hf O O O O O Hf O Hf O O O O O O O Hf O Hf O Hf Hf O O O Hf O Hf Hf O O O O V O O Ga O O O O O Ga Ga O Ga V O V V O O O", "tags": "111001111100101010001101100110101000101010111000011100101001101101110101111211211211111112111211211121221121112122111221211122121221121121112211111111111111111111111111", "positions_angstrom": [[8.949, 1.041, 13.317], [4.612, 4.609, 10.534], [3.391, 8.437, 11.554], [3.596, 3.694, 6.496], [5.059, 10.08, 8.316], [7.577, 5.97, 13.395], [1.937, 5.606, 12.605], [9.083, 10.438, 12.165], [8.442, 2.373, 12.622], [1.974, 8.593, 12.337], [6.963, 6.134, 8.084], [6.933, 4.547, 8.374], [9.768, 9.629, 10.945], [4.485, 0.013, 5.106], [5.956, 5.071, 13.006], [4.47, 0.942, 7.62], [1.054, 0.259, 15.974], [0.477, 1.61, 7.763], [4.698, 9.013, 7.168], [1.615, 8.083, 6.955], [3.522, 5.232, 12.928], [10.257, 5.789, 9.243], [4.222, 6.594, 6.449], [10.192, 3.738, 11.039], [7.661, 3.757, 10.641], [10.227, 4.294, 7.105], [6.672, 10.283, 8.483], [4.524, 9.497, 11.087], [4.624, 2.873, 12.514], [5.058, 1.201, 6.103], [8.636, 4.904, 12.824], [3.952, 9.093, 5.704], [10.009, 0.005, 9.608], [4.401, 7.62, 5.168], [2.312, 8.982, 5.746], [0.42, 6.954, 6.883], [1.611, 7.148, 12.9], [8.428, 6.353, 7.381], [4.303, 3.295, 9.562], [5.656, 6.439, 7.191], [0.744, 9.159, 11.474], [4.059, 3.789, 8.044], [3.52, 1.819, 11.935], [3.246, 2.359, 10.395], [7.117, 3.218, 9.236], [4.502, 2.638, 5.652], [7.608, 0.792, 7.584], [0.862, 3.185, 7.58], [8.03, 2.126, 8.455], [7.209, 7.845, 10.831], [2.384, 9.454, 13.679], [0.604, 4.677, 10.089], [9.959, 5.845, 7.622], [2.048, 3.235, 6.48], [8.699, 8.462, 10.605], [10.395, 0.1, 8.017], [6.868, 6.999, 9.478], [1.39, 3.783, 9.007], [3.802, 5.15, 5.848], [4.156, 9.744, 9.554], [4.254, 0.389, 11.838], [8.996, 0.065, 7.155], [1.476, 3.018, 15.486], [4.752, 4.439, 12.137], [0.916, 9.347, 7.756], [8.768, 3.698, 11.792], [5.709, 2.479, 9.525], [6.044, 8.967, 11.119], [6.688, 1.162, 6.268], [1.714, 5.356, 11.034], [2.917, 7.122, 7.364], [7.188, 7.012, 12.2], [3.611, 10.428, 20.647], [1.474, 3.68, 20.414], [3.064, 5.758, 15.822], [6.851, 0.28, 24.894], [0.341, 4.036, 18.819], [9.572, 2.341, 19.93], [8.781, 6.056, 23.254], [1.684, 4.898, 17.684], [9.062, 1.133, 17.513], [10.045, 4.016, 22.513], [3.329, 1.249, 15.248], [0.012, 0.546, 18.892], [3.503, 6.028, 17.916], [6.641, 3.395, 17.332], [2.905, 1.49, 19.26], [2.935, 8.671, 19.793], [0.314, 2.401, 21.69], [5.379, 5.856, 23.764], [9.215, 7.584, 21.148], [5.759, 2.208, 21.79], [2.168, 7.506, 18.134], [3.692, 9.448, 23.722], [6.36, 7.785, 17.888], [10.444, 5.967, 21.91], [7.718, 7.634, 22.548], [4.009, 2.462, 20.706], [2.346, 10.218, 18.356], [4.006, 2.529, 17.842], [6.763, 4.858, 24.738], [8.788, 7.075, 14.071], [0.483, 7.557, 23.018], [5.611, 9.899, 23.704], [9.615, 7.835, 19.18], [6.608, 8.49, 21.154], [7.525, 2.723, 22.804], [6.344, 6.016, 21.928], [1.188, 2.145, 18.303], [3.517, 7.68, 21.356], [2.103, 2.519, 22.639], [8.957, 4.011, 18.081], [2.855, 0.591, 22.466], [6.177, 7.927, 23.874], [8.622, 7.098, 17.168], [7.819, 5.167, 16.921], [4.117, 5.174, 19.783], [6.496, 0.312, 22.087], [4.737, 4.143, 22.741], [6.675, 1.031, 19.687], [3.625, 6.588, 24.266], [3.127, 4.21, 21.551], [0.912, 8.504, 20.273], [1.626, 8.978, 16.766], [8.66, 9.314, 23.165], [10.004, 0.848, 22.609], [9.388, 9.15, 15.528], [9.016, 2.443, 24.843], [7.035, 5.995, 18.803], [1.952, 5.682, 22.232], [4.572, 1.334, 23.29], [1.097, 5.028, 15.606], [7.765, 8.766, 18.87], [8.293, 0.972, 23.725], [10.307, 5.841, 19.759], [10.32, 9.322, 21.963], [8.417, 4.099, 23.939], [1.305, 0.914, 20.587], [10.442, 9.209, 17.923], [6.665, 3.57, 20.287], [2.575, 7.715, 23.022], [1.57, 9.646, 22.77], [7.75, 2.506, 18.934], [4.874, 5.603, 14.894], [3.563, 8.967, 16.1], [5.36, 6.065, 16.862], [5.841, 1.029, 16.431], [2.212, 1.786, 12.9], [3.957, 9.003, 14.462], [1.045, 4.819, 13.64], [9.281, 10.094, 20.276], [7.31, 9.94, 20.366], [6.537, 8.718, 16.193], [4.55, 7.816, 18.718], [10.272, 1.276, 14.208], [0.722, 7.299, 15.731], [5.215, 10.037, 14.052], [6.014, 5.33, 20.245], [6.54, 10.251, 15.303], [9.618, 5.2, 15.889], [9.643, 0.511, 15.856], [1.85, 1.557, 14.724], [7.026, 5.674, 14.984], [9.459, 7.484, 15.563], [5.201, 2.562, 16.636], [7.972, 0.629, 14.59], [4.529, 7.469, 14.094], [4.862, 3.578, 15.326]]}, "structure_after_r2SCAN": {"cell_angstrom": [10.5, 10.5, 30.0], "elements": "Si O O Si Si Si Si O O Si Si O Si O O O O O O Si O O Si O O O O Si O Si O Si O O O O O O Si O O O Si O Si O Si Si O Si O Si Si O O Si O O O O O O O Si O Si O O O O O O O O O O Hf O O O O O O Hf Hf O Hf Hf Hf Hf O Hf O O Hf Hf Hf O O O O O O Hf Hf O O O O O O O Hf O O Hf O O O O O Hf O Hf O O O O O O O Hf O Hf O Hf Hf O O O Hf O Hf Hf O O O O V O O Ga O O O O O Ga Ga O Ga V O V V O O O", "tags": "111001111100101010001101100110101000101010111000011100101001101101110101111211211211111112111211211121221121112122111221211122121221121121112211111111111111111111111111", "positions_angstrom": [[9.081, 0.968, 13.33], [4.663, 4.619, 10.524], [3.546, 8.426, 11.619], [3.596, 3.694, 6.496], [5.059, 10.08, 8.316], [7.693, 5.923, 13.402], [2.005, 5.58, 12.61], [9.283, 10.324, 12.227], [8.528, 2.239, 12.549], [2.086, 8.571, 12.323], [6.963, 6.134, 8.084], [6.933, 4.547, 8.374], [9.891, 9.579, 10.933], [4.485, 0.013, 5.106], [6.03, 5.085, 13.005], [4.47, 0.942, 7.62], [1.183, 0.212, 15.991], [0.477, 1.61, 7.763], [4.698, 9.013, 7.168], [1.615, 8.083, 6.955], [3.589, 5.215, 12.911], [10.263, 5.784, 9.244], [4.222, 6.594, 6.449], [10.204, 3.693, 11.004], [7.663, 3.728, 10.656], [10.227, 4.294, 7.105], [6.672, 10.283, 8.483], [4.652, 9.492, 11.108], [4.732, 2.881, 12.495], [5.058, 1.201, 6.103], [8.69, 4.786, 12.854], [3.952, 9.093, 5.704], [10.046, 0.008, 9.615], [4.401, 7.62, 5.168], [2.312, 8.982, 5.746], [0.42, 6.954, 6.883], [1.697, 7.13, 12.876], [8.428, 6.353, 7.381], [4.322, 3.304, 9.566], [5.656, 6.439, 7.191], [0.902, 9.112, 11.374], [4.059, 3.789, 8.044], [3.623, 1.818, 11.947], [3.282, 2.37, 10.421], [7.122, 3.217, 9.239], [4.502, 2.638, 5.652], [7.608, 0.792, 7.584], [0.862, 3.185, 7.58], [8.03, 2.126, 8.455], [7.315, 7.821, 10.831], [2.456, 9.43, 13.68], [0.609, 4.668, 10.093], [9.959, 5.845, 7.622], [2.048, 3.235, 6.48], [8.809, 8.425, 10.58], [10.395, 0.1, 8.017], [6.906, 6.995, 9.479], [1.39, 3.783, 9.007], [3.802, 5.15, 5.848], [4.221, 9.702, 9.582], [4.388, 0.403, 11.824], [8.996, 0.065, 7.155], [1.617, 2.983, 15.514], [4.83, 4.45, 12.129], [0.916, 9.347, 7.756], [8.797, 3.615, 11.783], [5.716, 2.472, 9.509], [6.172, 8.96, 11.139], [6.688, 1.162, 6.268], [1.723, 5.323, 11.046], [2.917, 7.122, 7.364], [7.343, 6.962, 12.184], [3.753, 10.36, 20.676], [1.594, 3.656, 20.459], [3.203, 5.73, 15.851], [6.993, 0.231, 24.924], [0.484, 3.978, 18.851], [9.708, 2.294, 19.959], [8.923, 6.007, 23.284], [1.829, 4.844, 17.717], [9.215, 1.081, 17.533], [10.187, 3.967, 22.542], [3.468, 1.208, 15.279], [0.15, 0.494, 18.928], [3.649, 5.968, 17.942], [6.777, 3.336, 17.342], [3.057, 1.418, 19.281], [3.088, 8.608, 19.824], [0.45, 2.354, 21.722], [5.521, 5.808, 23.793], [9.362, 7.537, 21.182], [5.896, 2.163, 21.838], [2.309, 7.447, 18.156], [3.834, 9.399, 23.752], [6.504, 7.732, 17.913], [10.586, 5.918, 21.948], [7.86, 7.586, 22.577], [4.136, 2.386, 20.75], [2.501, 10.159, 18.373], [4.175, 2.468, 17.874], [6.906, 4.809, 24.767], [8.94, 7.0, 14.066], [0.626, 7.508, 23.047], [5.753, 9.85, 23.733], [9.771, 7.778, 19.224], [6.737, 8.446, 21.193], [7.667, 2.674, 22.834], [6.496, 5.955, 21.952], [1.343, 2.094, 18.346], [3.658, 7.613, 21.38], [2.245, 2.47, 22.668], [9.1, 3.95, 18.09], [2.998, 0.542, 22.496], [6.319, 7.878, 23.904], [8.733, 7.053, 17.165], [7.964, 5.106, 16.951], [4.27, 5.115, 19.806], [6.639, 0.263, 22.116], [4.879, 4.094, 22.77], [6.839, 0.953, 19.678], [3.767, 6.539, 24.295], [3.256, 4.148, 21.599], [1.056, 8.468, 20.292], [1.763, 8.92, 16.811], [8.802, 9.265, 23.195], [10.146, 0.799, 22.639], [9.534, 9.073, 15.556], [9.158, 2.394, 24.873], [7.185, 5.929, 18.821], [2.094, 5.633, 22.261], [4.714, 1.285, 23.32], [1.249, 4.997, 15.638], [7.917, 8.689, 18.903], [8.436, 0.923, 23.754], [10.442, 5.794, 19.775], [10.464, 9.279, 22.004], [8.56, 4.05, 23.968], [1.452, 0.872, 20.615], [10.585, 9.161, 17.953], [6.803, 3.509, 20.31], [2.717, 7.666, 23.051], [1.712, 9.597, 22.8], [7.887, 2.452, 18.961], [5.003, 5.567, 14.923], [3.68, 8.938, 16.084], [5.508, 6.017, 16.881], [5.994, 0.982, 16.423], [2.34, 1.756, 12.938], [4.048, 8.963, 14.446], [1.138, 4.803, 13.672], [9.424, 10.044, 20.306], [7.452, 9.876, 20.388], [6.649, 8.664, 16.216], [4.69, 7.764, 18.729], [10.378, 1.277, 14.239], [0.87, 7.248, 15.757], [5.328, 9.983, 14.053], [6.162, 5.274, 20.27], [6.656, 10.177, 15.304], [9.762, 5.194, 15.916], [9.774, 0.449, 15.873], [1.982, 1.512, 14.764], [7.148, 5.635, 14.987], [9.599, 7.399, 15.576], [5.342, 2.507, 16.644], [8.1, 0.534, 14.586], [4.62, 7.425, 14.103], [4.987, 3.54, 15.347]]}, "run_times": ["melt and quench of 2 cells with the learned potential PET-MAD, 64 runs (168 atoms): 2,579 to 6,578 s each on 4 vCPUs (AMD EPYC, Intel Xeon).", "r²SCAN relaxation, 128 runs (168 atoms): 126 to 1,663 s each on 16 vCPUs (AMD EPYC, Intel Xeon).", "HSE06 single point, 4 runs (168 atoms): 616 to 1,709 s each on 16 vCPUs (AMD EPYC, Intel Xeon)."]}